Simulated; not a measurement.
{"material": "amorphous SiO₂/largely crystalline HfO₂ with an oxide layer of 50% Tb and 50% Tm", "family": "dipole layers between amorphous silica and largely crystalline hafnia", "design": {"dopant": "Tb", "codopant": "Tm", "share": 50}, "added_cations_1e14_per_cm2": {"Tb": 3.63, "Tm": 3.63}, "method": "Learned potentials made this structure. NEP89 quenched the two films, and PET-MAD relaxed them, and then, with every mass set to 25 u, melted the middle of the stack at 5000 K, held it at 3200 K for 4.5 ps, cooled it to 1400 K in 9 ps and then to 100 K, and relaxed it. r²SCAN in our DFT code at 500 eV (PAW, Γ point, dipole correction) then relaxed it for up to 12 steps, towards 0.12 eV/Å. Atoms tagged 0 stayed where the potentials put them, and those tagged 2 moved as one body. The undoped stacks' and crystalline oxides' values were calculated beforehand in our DFT code, with the same PAW files. A threshold shift is the vacuum step of a blank, which is the same stack with a layer of HfO₂, less this stack's. The learned potential is poor for open 4f shells, so it melted Y in place of Tb, and only the DFT relaxation tells the two apart. There Tb is trivalent, with its 4f electrons held in the core, so their levels are left out of the gap. The learned potential is poor for open 4f shells, so it melted Lu in place of Tm, and only the DFT relaxation tells the two apart. There Tm is trivalent, with its 4f electrons held in the core, so their levels are left out of the gap.", "check_against_measurements": "This method missed its check: for six elements, differences between mean shifts were 0.32 V off, where 0.25 was allowed and predicting no change gives 0.44. That supports a large change's direction, and not its size. The other quantities are unchecked. No measured shift was compared for Tb. No measured shift was compared for Tm.", "limits": "There is no silicon channel, gate metal or fixed charge, and the layer was put at the interface by hand. The potentials have no explicit long-range electrostatics. PET-MAD's energies favour large dipoles more than r²SCAN's do, so it probably exaggerates differences between layers. The slab's free faces can set its gap. The melt's height is fixed by an assumed volume for each oxide, which the added thickness mostly repeats.", "note": "This is one small glass. Its step scatters from glass to glass by 0.6 to 1.2 V, depending on the layer, so only the mean of many is a prediction. A state's shares are as our DFT code divides it among the atoms, and another division would give other shares.", "caution": "Some of these results are doubtful; see the notes after them.", "zero_of_the_shifts": "The blank only adds HfO₂ to HfO₂, which should shift nothing, yet its vacuum step lies 0.26 ± 0.05 V from that of the stack with no layer, for an unknown cause. So the zero of these shifts is unsure by about that much, and those from the blank were mostly more negative than the measured ones.", "threshold_shift_of_all_cells_V": {"mean": -0.295, "standard_error": 0.077, "cells": 128, "mean_from_the_stack_with_no_layer": -0.03}, "r2SCAN": {"vacuum_step_hafnia_less_silica_eV": -1.392, "slab_gap_eV": 4.457, "highest_filled_state_shares": {"Si": 0.01, "O": 0.95, "Hf": 0.02, "Tm": 0.02, "Tb": 0.0}, "lowest_empty_state_shares": {"Si": 0.0, "O": 0.4, "Hf": 0.6, "Tm": 0.0, "Tb": 0.0}, "threshold_shift_V": 0.144, "largest_force_left_eV_per_angstrom": 0.059, "dopants": {"Tb": {"effective_coordination_number": 5.38, "oxygen_bond_angstrom": 2.277, "share_of_its_oxygens_on_Si": 0.39, "share_of_its_oxygens_on_Hf": 0.74}, "Tm": {"effective_coordination_number": 4.91, "oxygen_bond_angstrom": 2.162, "share_of_its_oxygens_on_Si": 0.44, "share_of_its_oxygens_on_Hf": 0.67}}, "Si_O_Si_bridges": 41, "oxygens_on_one_Si": 14, "O_O_bonds": 0}, "structure_from_the_learned_potentials": {"cell_angstrom": [10.5, 10.5, 29.0], "elements": "Si O O O O O O Si O Si O O Si O Si Si O O O O O O O Si O Si Si Si O Si O O Si O Si O O O Si Si O O O O O O Si Si O O O O O O Si Si O O O O O Si Si O O O O Si O Si O Si Hf O O Hf O O Hf Hf Hf O O Hf O O Hf O O O O O O Hf Hf O O Hf O O O O O O O O Hf O O Hf O O Hf Hf O O Hf O O O O O O Hf O Hf O O O Hf O O O Hf Hf Hf Hf O O O O O Hf Hf O O O Tm O Tm Tb Tb Tm O Tb O O O O O O O Tm Tb", "tags": "11101010101011101001100101010110001111101001011000011100110100110100000121111222111222112121221211121112111222122122121122212111121221212121222211111111111111111111", "positions_angstrom": [[8.535, 3.846, 11.527], [3.58, 9.895, 10.424], [0.549, 0.822, 15.997], [4.388, 4.452, 6.019], [2.569, 7.582, 11.406], [7.135, 4.186, 5.952], [2.076, 3.311, 11.938], [8.097, 5.47, 6.327], [5.666, 0.671, 14.585], [2.338, 1.19, 5.763], [6.007, 1.139, 9.747], [5.652, 2.505, 7.396], [5.847, 7.653, 9.561], [7.23, 6.811, 9.617], [8.558, 4.486, 14.452], [0.326, 8.301, 8.388], [8.904, 10.286, 11.072], [5.387, 7.601, 7.996], [7.51, 8.94, 6.93], [8.133, 2.291, 11.806], [4.605, 7.582, 12.988], [2.685, 3.723, 7.731], [7.8, 0.941, 7.52], [0.755, 2.86, 11.095], [9.202, 10.196, 5.374], [4.544, 1.124, 13.48], [0.176, 9.542, 5.706], [3.916, 6.764, 11.755], [9.549, 5.746, 5.626], [5.116, 10.456, 10.546], [9.541, 7.89, 12.181], [5.148, 8.707, 5.734], [6.307, 1.23, 8.168], [0.181, 9.492, 7.32], [2.258, 8.929, 10.531], [8.259, 4.734, 12.857], [9.726, 8.323, 9.546], [4.797, 6.779, 10.407], [7.342, 5.305, 9.038], [5.132, 10.328, 5.991], [4.353, 2.763, 13.442], [1.743, 5.409, 5.791], [5.978, 4.854, 8.232], [3.802, 5.207, 12.163], [0.517, 6.892, 7.598], [3.488, 2.107, 9.516], [4.477, 7.339, 14.581], [0.481, 6.482, 6.024], [0.49, 7.967, 5.238], [2.345, 2.781, 5.305], [3.814, 0.568, 5.445], [6.005, 9.117, 10.254], [1.82, 8.514, 9.036], [10.087, 4.012, 11.117], [2.765, 4.144, 6.161], [6.256, 7.944, 6.666], [7.561, 4.309, 10.296], [3.647, 8.459, 15.38], [8.501, 5.274, 7.902], [5.117, 0.829, 11.938], [6.557, 0.323, 5.328], [7.849, 10.387, 6.259], [9.866, 8.964, 11.057], [0.919, 9.534, 11.204], [1.267, 0.123, 5.133], [1.0, 2.555, 9.502], [5.297, 0.058, 7.616], [2.272, 2.344, 8.476], [1.971, 1.234, 7.346], [5.749, 4.013, 6.842], [7.004, 6.656, 6.047], [9.122, 1.016, 12.106], [9.924, 2.17, 23.431], [4.67, 7.358, 20.072], [4.538, 8.943, 18.137], [3.324, 3.968, 17.691], [1.982, 9.096, 18.182], [3.526, 3.919, 23.858], [2.083, 7.418, 22.336], [4.674, 5.667, 23.424], [2.709, 4.457, 13.939], [7.081, 9.493, 18.08], [9.705, 2.36, 18.407], [9.922, 5.669, 23.44], [5.924, 5.668, 21.839], [5.966, 0.417, 23.806], [0.695, 2.007, 19.692], [1.459, 3.789, 20.178], [8.774, 7.42, 23.867], [4.301, 3.455, 19.362], [8.777, 0.426, 23.866], [1.868, 0.346, 20.171], [8.775, 3.918, 23.862], [4.672, 9.165, 23.43], [0.579, 9.042, 19.686], [0.673, 9.163, 21.855], [6.738, 2.057, 18.051], [8.249, 0.714, 18.379], [9.649, 3.364, 14.725], [0.717, 3.921, 23.804], [7.17, 7.479, 20.199], [4.686, 0.495, 19.69], [2.11, 2.134, 18.162], [3.201, 9.166, 22.042], [2.24, 5.669, 18.123], [5.94, 7.475, 15.33], [3.302, 7.338, 18.649], [8.453, 2.171, 22.042], [0.717, 0.419, 23.804], [7.339, 7.42, 22.333], [9.962, 7.584, 18.839], [3.525, 7.417, 23.857], [9.924, 9.169, 23.442], [6.112, 5.853, 19.637], [8.452, 9.172, 22.055], [3.198, 5.668, 22.041], [9.607, 10.202, 15.234], [0.68, 2.168, 21.849], [3.909, 0.499, 16.618], [7.174, 0.482, 20.205], [0.672, 5.672, 21.853], [3.204, 2.166, 22.048], [5.966, 3.924, 23.805], [5.796, 2.306, 19.796], [3.526, 0.416, 23.861], [5.928, 9.168, 19.712], [3.137, 0.409, 13.581], [9.139, 8.369, 15.98], [9.882, 0.086, 19.455], [7.34, 0.421, 22.338], [1.884, 7.406, 20.183], [8.451, 5.671, 22.052], [5.965, 7.414, 23.8], [9.014, 6.738, 17.178], [7.337, 3.921, 22.333], [3.188, 0.275, 18.42], [4.672, 2.168, 23.437], [8.099, 0.684, 16.328], [5.926, 2.174, 21.854], [10.093, 5.126, 17.547], [0.716, 7.42, 23.814], [5.926, 9.164, 21.848], [2.088, 3.917, 22.332], [2.089, 0.417, 22.334], [8.871, 0.435, 13.578], [2.246, 3.734, 15.811], [1.331, 5.738, 13.816], [2.294, 10.149, 15.233], [6.949, 4.021, 20.189], [10.33, 7.208, 13.937], [4.166, 3.139, 11.22], [0.538, 5.626, 19.51], [5.913, 5.457, 16.222], [4.067, 5.778, 14.879], [5.654, 9.507, 16.272], [4.907, 3.58, 16.562], [8.901, 5.941, 15.124], [4.704, 5.828, 18.022], [0.122, 1.599, 11.89], [0.653, 9.064, 14.481], [7.155, 4.029, 15.164], [7.268, 6.058, 17.842], [6.413, 2.209, 15.904], [0.251, 3.034, 16.489]]}, "structure_after_r2SCAN": {"cell_angstrom": [10.5, 10.5, 29.0], "elements": "Si O O O O O O Si O Si O O Si O Si Si O O O O O O O Si O Si Si Si O Si O O Si O Si O O O Si Si O O O O O O Si Si O O O O O O Si Si O O O O O Si Si O O O O Si O Si O Si Hf O O Hf O O Hf Hf Hf O O Hf O O Hf O O O O O O Hf Hf O O Hf O O O O O O O O Hf O O Hf O O Hf Hf O O Hf O O O O O O Hf O Hf O O O Hf O O O Hf Hf Hf Hf O O O O O Hf Hf O O O Tm O Tm Tb Tb Tm O Tb O O O O O O O Tm Tb", "tags": "11101010101011101001100101010110001111101001011000011100110100110100000121111222111222112121221211121112111222122122121122212111121221212121222211111111111111111111", "positions_angstrom": [[8.522, 3.787, 11.464], [3.538, 9.875, 10.409], [0.423, 0.611, 15.942], [4.388, 4.452, 6.019], [2.545, 7.545, 11.383], [7.135, 4.186, 5.952], [2.076, 3.237, 11.919], [8.097, 5.47, 6.327], [5.556, 0.49, 14.492], [2.338, 1.19, 5.763], [5.993, 1.12, 9.741], [5.652, 2.505, 7.396], [5.829, 7.622, 9.558], [7.217, 6.791, 9.637], [8.462, 4.312, 14.369], [0.326, 8.301, 8.388], [8.876, 10.25, 11.014], [5.387, 7.601, 7.996], [7.51, 8.94, 6.93], [8.114, 2.237, 11.735], [4.612, 7.472, 12.92], [2.685, 3.723, 7.731], [7.8, 0.941, 7.52], [0.749, 2.811, 11.075], [9.202, 10.196, 5.374], [4.454, 1.033, 13.416], [0.176, 9.542, 5.706], [3.88, 6.697, 11.69], [9.549, 5.746, 5.626], [5.076, 10.427, 10.506], [9.435, 7.842, 12.128], [5.148, 8.707, 5.734], [6.307, 1.23, 8.168], [0.181, 9.492, 7.32], [2.228, 8.904, 10.53], [8.208, 4.665, 12.79], [9.706, 8.285, 9.518], [4.761, 6.72, 10.348], [7.34, 5.299, 9.031], [5.132, 10.328, 5.991], [4.334, 2.675, 13.412], [1.743, 5.409, 5.791], [5.978, 4.854, 8.232], [3.734, 5.146, 12.093], [0.517, 6.892, 7.598], [3.488, 2.084, 9.502], [4.419, 7.194, 14.496], [0.481, 6.482, 6.024], [0.49, 7.967, 5.238], [2.345, 2.781, 5.305], [3.814, 0.568, 5.445], [5.965, 9.085, 10.249], [1.815, 8.512, 9.026], [10.08, 3.964, 11.092], [2.765, 4.144, 6.161], [6.256, 7.944, 6.666], [7.545, 4.262, 10.253], [3.568, 8.316, 15.26], [8.501, 5.274, 7.902], [5.076, 0.787, 11.897], [6.557, 0.323, 5.328], [7.849, 10.387, 6.259], [9.82, 8.919, 11.026], [0.873, 9.472, 11.202], [1.267, 0.123, 5.133], [0.992, 2.53, 9.484], [5.297, 0.058, 7.616], [2.272, 2.344, 8.476], [1.971, 1.234, 7.346], [5.749, 4.013, 6.842], [7.004, 6.656, 6.047], [9.103, 0.97, 12.052], [9.772, 1.887, 23.321], [4.552, 7.091, 19.96], [4.437, 8.695, 18.027], [3.234, 3.724, 17.545], [1.882, 8.845, 18.052], [3.374, 3.636, 23.748], [1.932, 7.135, 22.226], [4.523, 5.384, 23.314], [2.615, 4.326, 13.841], [7.008, 9.195, 18.001], [9.57, 2.117, 18.317], [9.77, 5.386, 23.33], [5.772, 5.385, 21.729], [5.814, 0.134, 23.695], [0.579, 1.74, 19.567], [1.341, 3.512, 20.08], [8.623, 7.138, 23.756], [4.164, 3.124, 19.216], [8.626, 0.143, 23.756], [1.751, 0.077, 20.061], [8.624, 3.635, 23.751], [4.521, 8.882, 23.32], [0.487, 8.787, 19.566], [0.522, 8.88, 21.744], [6.622, 1.783, 17.953], [8.137, 0.446, 18.283], [9.562, 3.194, 14.61], [0.565, 3.638, 23.694], [7.052, 7.198, 20.101], [4.574, 0.212, 19.602], [1.978, 1.883, 18.043], [3.05, 8.883, 21.932], [2.133, 5.411, 18.013], [5.867, 7.31, 15.27], [3.201, 7.082, 18.532], [8.301, 1.888, 21.932], [0.566, 0.136, 23.694], [7.187, 7.137, 22.223], [9.855, 7.354, 18.729], [3.374, 7.134, 23.747], [9.773, 8.886, 23.332], [6.002, 5.586, 19.521], [8.3, 8.889, 21.945], [3.046, 5.385, 21.931], [9.515, 10.012, 15.134], [0.529, 1.885, 21.739], [3.825, 0.316, 16.544], [7.066, 0.209, 20.095], [0.52, 5.389, 21.743], [3.053, 1.884, 21.938], [5.815, 3.641, 23.695], [5.671, 2.029, 19.688], [3.375, 0.133, 23.751], [5.817, 8.893, 19.6], [3.027, 0.358, 13.492], [9.092, 8.149, 15.867], [9.781, -0.179, 19.321], [7.188, 0.138, 22.228], [1.771, 7.147, 20.065], [8.299, 5.388, 21.942], [5.814, 7.131, 23.69], [8.906, 6.529, 17.089], [7.185, 3.638, 22.223], [3.087, 0.024, 18.325], [4.521, 1.885, 23.327], [7.929, 0.386, 16.23], [5.775, 1.891, 21.744], [9.971, 4.902, 17.428], [0.564, 7.137, 23.704], [5.775, 8.881, 21.738], [1.936, 3.634, 22.222], [1.938, 0.134, 22.224], [8.842, 0.395, 13.521], [2.158, 3.535, 15.694], [1.236, 5.604, 13.76], [2.207, 9.997, 15.13], [6.803, 3.746, 20.082], [10.194, 7.06, 13.876], [4.238, 3.113, 11.184], [0.426, 5.368, 19.4], [5.827, 5.268, 16.11], [3.986, 5.642, 14.789], [5.608, 9.336, 16.186], [4.838, 3.38, 16.447], [8.771, 5.749, 15.073], [4.595, 5.562, 17.919], [0.106, 1.549, 11.854], [0.563, 8.925, 14.354], [7.054, 3.824, 15.03], [7.167, 5.822, 17.754], [6.328, 2.003, 15.806], [0.156, 2.841, 16.402]]}, "notes_on_the_results": {"known_limit": "Where our DFT code holds a lanthanide's 4f shell in the core, it uses pslibrary's PAW files with an added f projector. That projector was set by agreement with VASP, so a repeat in VASP isn't wholly independent. "}, "run_times": ["melt and quench of 2 cells with the learned potential PET-MAD, 64 runs (164 atoms): 1,967 to 5,433 s each on 4 vCPUs (AMD EPYC, Intel Xeon).", "r²SCAN relaxation in our DFT code, 128 runs (164 atoms): 155 to 978 s each on 16 vCPUs (AMD EPYC, Intel Xeon).", "HSE06 single point in our DFT code, 4 runs (164 atoms): 608 to 1,750 s each on 16 vCPUs (AMD EPYC, Intel Xeon)."]}